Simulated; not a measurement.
{"formula": "K2ThGe2O6", "space_group": "C2/m", "property": "orbital make-up of the electronic states", "method": {"name": "r²SCAN, with Löwdin's projections of the states", "program": "our DFT code", "known_error": "In our tests on 61 crystals, our DFT code and VASP agreed within 0.05 eV on a centre and 1 point on a share nine times in ten, but another choice of orbitals often changes a share by 10 to 60% of itself, and typically moves a centre by 0.1 eV, or by 0.3 for an early metal's d and 0.7 for a metal's p."}, "notes": ["Our DFT code projects the states on free atoms' orbitals, made orthogonal by Löwdin's method, and our own script averages over energy, so counts and shares are approximate.", "A shell's centre is the mean energy of the middle 80% of its filled states, over all its element's atoms, and its marks are the means around their 10% and 90% points. Its count includes its share of the bonds, so a formally empty shell has one too.", "What a shell has below the lowest energy that is counted, as in the 2s bands of N, O and F, is left out, so its count can be short.", "Energies are from the valence-band top, and states are counted down to −12 eV, or −17 for K 3p and Ge 4s. A shell may have gaps between its marks, so its centre is a mean and needn't be a level. Weight in a distant band can pull a mark far out, and the centre too.", "The shares of the highest filled and the lowest empty state are means over any states that are degenerate with them. Those within 0.3 eV can differ, since a flatter band nearby can outweigh that state.", "In reality the 5f states of Th are much changed by spin–orbit coupling and by correlation, which are left out, so their figures are only a rough guide.", "The d shell of Th is wide enough to take in part of the neighbours' states, so its weight in the filled states can be too high.", "The f shell of Th is empty in the free atom, so its count is mixed in from other states, and its weight in the filled states depends much on the projection.", "r²SCAN puts the empty f levels of Th too low, so their share of the lowest empty states can be too high.", "These states are calculated without spin–orbit coupling, which would split Th 5f and Th 6d.", "The remaining notes are on the crystal's structure and ground state.", "The gap in r²SCAN is typically 20 to 30% too narrow, by our tests."], "caution": "Some of these results are doubtful; see the notes after them.", "values": {"filled_shells": {"K 3p": {"electrons_per_atom": 6.0, "centre_eV": -12.63, "lower_mark_eV": -12.8, "upper_mark_eV": -12.6}, "Th 6d": {"electrons_per_atom": 1.4, "centre_eV": -3.22, "lower_mark_eV": -5.5, "upper_mark_eV": -1.7}, "Th 5f": {"electrons_per_atom": 0.7, "centre_eV": -2.3, "lower_mark_eV": -4.3, "upper_mark_eV": -0.9}, "Ge 4s": {"electrons_per_atom": 0.8, "centre_eV": -7.05, "lower_mark_eV": -10.2, "upper_mark_eV": -2.2}, "Ge 4p": {"electrons_per_atom": 1.4, "centre_eV": -3.78, "lower_mark_eV": -6.2, "upper_mark_eV": -1.1}, "O 2p": {"electrons_per_atom": 4.9, "centre_eV": -2.44, "lower_mark_eV": -4.8, "upper_mark_eV": -1.2}}, "shares_within_0.3_eV_of_the_valence_band_top_percent": {"O 2p": 65, "Ge 4p": 14, "Ge 4s": 7, "Th 5f": 3, "Th 6d": 2, "the rest": 9}, "shares_within_0.3_eV_of_the_conduction_band_bottom_percent": {"Ge 4s": 15, "Ge 4p": 12, "O 2p": 10, "Th 5f": 5, "Th 6d": 5, "the rest": 52}, "shares_of_the_highest_filled_state_percent": {"O 2p": 66, "Ge 4p": 12, "Ge 4s": 7, "Th 5f": 4, "the rest": 10}, "shares_of_the_lowest_empty_state_percent": {"Ge 4s": 14, "Ge 4p": 11, "O 2p": 9, "Th 5f": 3, "Th 6d": 3, "the rest": 61}}, "structure": {"cell": {"a": 10.286, "b": 6.067, "c": 7.142, "beta": 122.63}, "sites": [["K", "4i", 0.2074, 0, 0.6838], ["Th", "2a", 0, 0, 0], ["Ge", "4i", 0.4609, 0, 0.3077], ["O", "4i", 0.2585, 0, 0.1291], ["O", "8j", 0.0388, 0.2628, 0.2597]], "relaxed_in": "r²SCAN", "starting_structure": "a calculated one from the Alexandria database"}, "ground_state": {"method": "r²SCAN", "program": "our DFT code", "energy_above_hull_meV_per_atom": 32, "magnetic_order": "none"}, "notes_on_the_results": {"notes": ["The highest energy at which K 3p holds most of the states is −12.53 eV, and the next band begins 4.15 eV above that.", "The rest of the states lies in shells that aren't named, such as most elements' outer s, or in no orbital, as between the atoms. At the conduction-band bottom it is so large that the named shells are a poor description. Most metals' empty p shells aren't projected on, so their neighbours' counts and shares take in part of that weight."]}, "run_times": {"this_property": ["Our DFT code, r²SCAN single point with density of states (11 atoms, 6×6×6 k-mesh, 12×12×12 k-mesh for the density of states): 69 s on 16 vCPUs (Intel Xeon)."]}}